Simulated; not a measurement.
{"formula": "Y5Rh4Pd", "space_group": "P4/mmm", "property": "optical response and colour of a metal", "method": {"name": "r²SCAN", "program": "dft", "known_error": "In our tests on 21 metals, its reflectance near 633 nm missed the measured one by 4 percentage points in the median, but by 19 to 28 in copper, TiN and AuAl₂, and in an earlier test by 38 in VN."}, "notes": ["The spectrum is that of independent particles, without local fields or spin–orbit coupling. The free electrons' damping isn't calculated, but taken as 0.1 eV. The transitions between bands are smeared by 0.1 eV, and their lifetimes, which would smooth peaks and dips, are left out.", "A reflectance is a flat surface's at normal incidence, and the colour is that of its mirror reflection in daylight. They and ε are means over polarisations. The film is free-standing and has that mean ε, and the sunlight is AM1.5G. The sphere is far smaller than the wavelength, and a value for a range is a mean over photon energy. The dip is the lowest clear local minimum from 390 to 750 nm, and its place is only rough.", "The lowest plasmon is taken as the first energy at which ε₁ rises through zero with an ε₂ under 2, or under 5 if that zero is sharp. The strongest peak of energy loss can lie far higher. Over 8 eV ε₁ often grazes zero, so the plasmon can be many eV wide, and another zero could have counted. Its energy hasn't been tested against measurement."], "structure": {"cell": {"a": 3.407, "c": 17.424}, "sites": [["Y", "1a", 0, 0, 0], ["Y", "2g", 0, 0, 0.1981], ["Y", "2g", 0, 0, 0.3957], ["Rh", "2h", 0.5, 0.5, 0.0992], ["Rh", "2h", 0.5, 0.5, 0.2982], ["Pd", "1d", 0.5, 0.5, 0.5]], "relaxed_in": "r²SCAN", "starting_structure": "a calculated one from the Alexandria database"}, "values": {"unscreened_plasma_energy_of_free_electrons_eV": 4.41, "least_unscreened_plasma_energy_over_polarisations_eV": 3.9, "polarisation_of_plasmon_and_onset": "along c", "lowest_plasmon_eV": 11.28, "interband_onset_eV": null, "reflectance_percent": {"450 nm": 35, "550 nm": 45, "633 nm": 56, "650 nm": 58}, "permittivity_at_633_nm": {"ε1": -5.3, "ε2": 9.5}, "dip_in_reflectance": {"wavelength_nm": 480, "reflectance_percent": 34}, "interband_ε2": {"0.5 eV": 73, "0.75 eV": 43, "1 eV": 27, "1.25 eV": 20, "1.5 eV": 14, "2 eV": 9.0, "3 eV": 8.4, "5 eV": 8.6}, "plasmonic_quality_−ε1/ε2_at_633_nm": 0.56, "colour_CIELAB": {"L*": 73, "a*": 8, "b*": 13, "C*": 15}, "sunlight_absorbed_by_an_opaque_piece_percent": 39, "daylight_through_a_10_nm_film_percent": 47, "width_of_hyperbolic_range_eV": 0.0, "absorption_of_a_small_sphere_in_water_um2_per_um3": {"400 to 700 nm": 25, "700 to 1350 nm": 6.1}, "mean_interband_ε2_from_800_to_2500_nm": 32}, "ground_state": {"method": "r²SCAN", "program": "dft", "energy_above_hull_meV_per_atom": 7, "magnetic_order": "none"}, "notes_on_the_results": {"notes": ["The free electrons' plasma energy is 4.41 eV (3.9 across c and 5.3 along c). The plasmon is given for light polarised along c, where the crystal conducts best. That polarisation's ε₁ first rises through zero at 2.45 eV, but with an ε₂ of 5.8 that is too damped to count as a plasmon. The lowest zero that is sharp, or has little loss, is the plasmon at 11.28 eV.", "Up to 8 eV, the mean ε₂ of the transitions between bands has a local peak of 12 at 4.5 eV. For light polarised along c, the ε₂ of the transitions between bands is already over 1 at 0.3 eV, the lowest energy that is looked at, so no onset is given. A clear window, in which it stays under 1 just above the plasmon, is looked for only where the plasmon lies under 5 eV.", "At 633 nm, depending on the polarisation, it reflects 54% across c and 59% along c, a contrast of 5 points.", "Between 0.5 and 5 eV, a small sphere of it in water absorbs with its most prominent peak at 2.29 eV, where its cross-section for each volume is 32 μm² per μm³ and ε is −2.6 + 6.1i for the polarisation that absorbs most. By 5 eV that cross-section has risen further, to 57. The sphere's plasmon needs ε₁ near −3.5 and a small ε₂.", "From 4.59 eV to 4.75 eV, ε₁ is negative for one polarisation and positive for another, and that is the widest of several such stretches. But to count as hyperbolic it has to be larger in size than ε₂ in both, and no such range is 0.05 eV wide. Within that stretch it comes nearest at 4.64 eV, where ε is −0.72 + 12i across c and 0.68 + 11i along c."]}, "run_times": {"this_property": ["r²SCAN single point with independent-particle optics (10 atoms, 324 k-points, 162-point k-mesh for the optics, 182 bands, k·p interpolation between the k-points): 1.8 min on 4 vCPUs (AMD EPYC)."]}}